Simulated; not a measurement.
{"formula": "CoNb2Se4S2", "space_group": "C2/m", "property": "plasma frequency and Fermi velocity", "method": {"name": "r²SCAN+rVV10", "program": "The DFT code and BoltzTraP2 26.3.1", "known_error": "In our tests on 28 metals, its plasma frequencies missed the measured ones by 13% in the median and were mostly too high, most of all in the magnets Fe and FeSn, at 1.7 and 2.6 times the measured."}, "notes": ["BoltzTraP2 interpolated the bands from 421 irreducible k-points. The sums over the Fermi surface are at 300 K, without spin–orbit coupling. The plasma frequency is Drude's, unscreened. All electrons are taken to have one mean free path λ, which isn't calculated. Correlations that make electrons heavier are left out.", "These are the figures of the magnetic order that is given, and can change much with that order.", "The remaining notes are on the crystal's structure and ground state.", "Without a U, r²SCAN+rVV10 can turn an insulating sulfide or selenide with moments into a metal, as r²SCAN did GaV₄S₈ in our tests, though most such metals had no gap in HSE06 either.", "r²SCAN+rVV10 can give a metal moments that are too large, or that the real one lacks, and can choose the wrong order."], "caution": "Some of these results are doubtful; see the notes after them.", "values": {"plasma_frequency_eV": 1.96, "rms_fermi_velocity_1e5_m_per_s": 5.28, "resistivity_times_mean_free_path_1e-16_ohm_m2": 70.7, "lowest_plasma_frequency_eV": 0.12, "highest_plasma_frequency_eV": 3.35, "resistivity_times_mean_free_path_along_best_axis_1e-16_ohm_m2": 24.5, "resistivity_times_mean_free_path_along_worst_axis_1e-16_ohm_m2": null}, "structure": {"cell": {"a": 12.403, "b": 3.331, "c": 10.046, "beta": 116.2}, "sites": [["Co", "2a", 0, 0, 0], ["Nb", "4i", 0.327, 0, 0.7187], ["Se", "4i", 0.0042, 0, 0.7701], ["Se", "4i", 0.3415, 0, 0.4557], ["S", "4i", 0.1964, 0, 0.1145]], "relaxed_in": "r²SCAN+rVV10", "starting_structure": "a calculated one from the Open Quantum Materials Database"}, "ground_state": {"method": "r²SCAN+rVV10", "program": "dft", "energy_above_hull_meV_per_atom": 76, "magnetic_order": "antiferromagnetic", "kind_of_order_is_decided_in_this_method": false}, "notes_on_the_results": {"notes": ["The plasma frequency is 3.35 eV along b, 0.57 at 10° from the normal to the ab plane and 0.12 at 10° from a, with a root mean square of 1.96. On their own k-mesh, these sums have 0.11 states per eV and atom at the Fermi level.", "The resistivity times λ is 24.5 × 10⁻¹⁶ Ω m² along b, 640 at 10° from the normal to the ab plane and 21000 at 10° from a, with a harmonic mean of 70.7. A product of over 999 isn't given as a value, since it is only rough, and the k-mesh's noise can make it far too low.", "A plasma frequency under 0.2 eV may be mostly the k-mesh's noise.", "Its free electrons move almost only along one direction. Such a metal often opens a gap by a Peierls distortion, which needs a larger cell or less symmetry than the relaxation allows.", "The remaining notes are on the crystal's structure and ground state.", "The magnetic order is undecided, since the lowest states are too close to rank with confidence."]}, "run_times": {"this_property": ["r²SCAN+rVV10 single point with band energies, 5 runs (18 atoms, 270 k-points, spin-polarised): from 54 s (bands at 64 k-points) to 1.9 min (bands at 320 k-points) on 16 vCPUs (AMD EPYC), summing to 7.6 min.", "BoltzTraP2, band interpolation and Boltzmann transport, 3 runs (18 atoms, 12 bands): from 3 s (64 irreducible k-points) to 3 s (421 irreducible k-points) on 4 vCPUs (Intel Xeon), summing to 9 s.", "Together these used 2.0 vCPU-hours."]}}